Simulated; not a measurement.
{"material": "amorphous Co₅₀Fe₃₉B₁₁", "nominal_atomic_percent": {"B": 11.0, "Co": 50.0, "Fe": 39.0}, "how_its_cells_were_made": "The learned potential PET-OMat-S 1.0 cooled 4 melts of about 100 atoms (starting temperature 2700 to 3000 K) at 74 to 81 K/ps, with its pressure corrected to DFT's, to 45% of their starting temperature, and then to 300 K in a few ps. VASP, in r²SCAN at one k-point, with collinear spin from a ferromagnetic start, then relaxed each glass's atoms and volume at 0 K. So fast a quench leaves more disorder than a real glass has, and the composition may really crystallise or unmix.", "cell": "Number 2 of 4. One cell's values scatter about the glass's.", "atoms_in_the_cell": {"B": 11, "Co": 51, "Fe": 40}, "structure": {"method": "A learned potential's quench, relaxed in r²SCAN by VASP.", "cubic_cell_side_angstrom": 10.332, "positions_angstrom": {"B": [[1.36, 8.06, 5.04], [0.63, 0.15, 7.24], [5.64, 1.64, 7.53], [2.66, 0.5, 4.93], [9.6, 6.58, 7.52], [8.22, 5.33, 1.12], [1.62, 3.23, 8.09], [3.8, 0.4, 1.75], [5.3, 6.15, 0.64], [2.49, 7.93, 9.63], [7.83, 9.97, 8.79]], "Co": [[3.89, 8.7, 2.49], [9.87, 7.66, 4.08], [4.89, 6.86, 4.29], [6.66, 5.57, 5.11], [8.27, 3.75, 7.0], [2.67, 9.49, 0.55], [9.23, 2.8, 3.24], [4.71, 8.01, 0.01], [7.08, 6.56, 10.25], [1.89, 3.82, 5.94], [3.84, 1.19, 10.22], [3.58, 9.49, 8.66], [5.43, 6.25, 6.87], [9.62, 3.24, 9.13], [8.62, 7.34, 1.63], [7.91, 9.42, 2.47], [2.13, 6.79, 3.58], [0.67, 10.04, 5.06], [9.32, 9.57, 0.52], [0.12, 4.73, 7.52], [1.21, 2.63, 10.3], [2.18, 0.47, 2.99], [4.9, 4.15, 0.95], [8.89, 5.95, 5.68], [0.29, 6.23, 1.94], [5.53, 1.91, 1.51], [2.03, 1.44, 6.54], [6.05, 3.73, 7.31], [0.46, 7.77, 0.2], [4.17, 6.03, 2.27], [2.21, 4.66, 1.56], [10.21, 8.2, 6.5], [9.77, 0.86, 9.19], [2.83, 5.02, 7.71], [8.63, 1.55, 5.36], [3.47, 2.4, 4.76], [9.03, 10.09, 7.15], [0.77, 4.57, 3.53], [7.51, 7.34, 3.9], [7.43, 3.37, 1.78], [3.26, 3.46, 9.65], [5.73, 10.03, 1.59], [3.05, 4.6, 3.87], [8.88, 8.1, 8.71], [1.02, 2.54, 2.29], [7.16, 8.91, 0.12], [9.3, 1.85, 1.06], [3.13, 6.76, 5.9], [4.91, 8.51, 6.37], [6.68, 10.23, 6.69], [7.63, 7.9, 6.34]], "Fe": [[7.59, 5.87, 7.87], [0.81, 9.27, 8.9], [2.24, 9.12, 6.81], [3.25, 8.91, 4.63], [0.96, 0.52, 0.87], [8.79, 5.28, 3.27], [6.54, 5.47, 2.41], [5.6, 2.59, 9.47], [5.36, 5.23, 9.01], [9.81, 0.47, 3.03], [4.6, 0.77, 3.63], [5.96, 9.2, 4.27], [3.39, 5.92, 10.07], [5.91, 2.0, 5.49], [7.42, 3.57, 4.52], [6.07, 7.76, 2.03], [1.29, 6.92, 8.19], [3.77, 7.26, 8.12], [6.26, 8.05, 8.37], [7.56, 4.03, 9.77], [4.48, 4.46, 5.7], [0.93, 6.04, 5.69], [0.94, 2.05, 4.52], [1.22, 4.92, 9.68], [7.16, 1.22, 3.32], [8.47, 9.56, 4.83], [7.41, 1.05, 0.17], [9.82, 3.86, 5.29], [10.22, 2.14, 7.07], [9.38, 5.96, 9.73], [2.01, 1.04, 8.75], [5.68, 0.1, 8.96], [2.4, 7.24, 1.33], [9.9, 4.14, 1.16], [5.27, 3.5, 3.4], [3.82, 2.72, 7.46], [7.68, 1.72, 8.02], [0.91, 8.79, 2.56], [4.27, 0.41, 6.38], [3.3, 2.53, 1.97]]}}, "density": {"method": "The volume that VASP's r²SCAN gave after the learned potential's quench.", "known_error": "Against 31 measured amorphous metals it was 3% high on average, and its root-mean-square error in a change was 9%.", "g_per_cm3": 8.07}}